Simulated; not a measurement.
{"series": "The Hf–Sn system: Hall coefficients", "what_changes": "the structure, and the share of Sn where the formulas differ", "about": "These values are gathered from the members' own records, and the series may have further members that aren't given here. A pair of members is compared in the methods that have both. The methods disagree on it if two put it in opposite orders, each by more than any stated margin, and it's otherwise too close to tell if one is within that margin. Signs are counted likewise. A percentage is null where the mean size is within the margin. Agreement between methods doesn't show that they're right.", "quantities": [{"quantity": "the mean weak-field Hall coefficient at 295 K, for equal mean free paths, in 1e-10 m³/C", "methods_and_checks": ["Plane-wave PAW DFT, on perfect crystals at zero pressure, some of which may really be disordered, or stable only at another pressure or temperature. The main method is r²SCAN. Every method takes the main one's 0 K lattice. The transport is semiclassical, and the scattering isn't calculated: all states are assumed to have equal paths. The mean is a third of the Hall tensor's trace, and is negative for electrons. Our Hall coefficients missed their lab check, which was fixed beforehand for equal paths. In 15 nonmagnetic compounds at room temperature, two of them silicides and none an aluminide, the main method's differed from the measured ones by a median 59%, with one sign wrong, and 5 of 14 elements' signs were wrong too. For equal times the compounds' differed by 57%, with no sign wrong. With the phonons' own scattering they differed by 39%, with no sign wrong, in the 14 that gave a value. Most of the measurements are of films or were read off figures, and three doubtful ones were left out. Other studies of three of our worst misses, which we looked for only afterwards, differ from those used by up to tenfold and lie nearer to ours, so these figures may overstate our errors up to twofold."], "members": [{"member": "Hf5Sn3 (P6_3/mcm)", "note": "In HSE06 the program warned of a possible lower state, with a gap or unpaired spins, though true metals can get that warning too. None was searched for. In r²SCAN its bands' parts of the mean Hall coefficient for equal paths nearly cancel, so unequal scattering could change even its sign.", "r²SCAN": 1.14, "PBEsol": 0.028, "LAK": 0.011, "HSE06": 4.46, "r²SCAN with spin–orbit coupling": 2.36}, {"member": "Hf5Sn4 (P6_3/mcm)", "note": "In HSE06 the program warned of a possible lower state, with a gap or unpaired spins, though true metals can get that warning too. None was searched for. In r²SCAN its bands' parts of the mean Hall coefficient for equal paths nearly cancel, so unequal scattering could change even its sign. In r²SCAN its ρλ differs 2.2-fold between directions, so a polycrystal's Hall coefficient can lie far from this mean.", "r²SCAN": 3.16, "PBEsol": 3.12, "LAK": 2.54, "HSE06": 3.04, "r²SCAN with spin–orbit coupling": 2.63}, {"member": "HfSn (P2_13)", "note": "In HSE06 the program warned of a possible lower state, with a gap or unpaired spins, though true metals can get that warning too. None was searched for. Its lattice has imaginary harmonic phonons at 295 K in r²SCAN, of up to 1.2i meV. Whether the real crystal keeps this structure wasn't calculated.", "r²SCAN": 1.95, "PBEsol": 2.16, "LAK": 1.52, "HSE06": 2.07, "r²SCAN with spin–orbit coupling": 1.82}, {"member": "HfSn2 (P6_222)", "note": "In HSE06 the program warned of a possible lower state, with a gap or unpaired spins, though true metals can get that warning too. None was searched for. The mean Hall coefficient's sign depends on the scattering: r²SCAN's for equal paths is the opposite of that for equal times, and so may be wrong. In r²SCAN its bands' parts of the mean Hall coefficient for equal paths nearly cancel, so unequal scattering could change even its sign.", "r²SCAN": 0.989, "PBEsol": 1.0, "LAK": 1.06, "HSE06": 0.985, "r²SCAN with spin–orbit coupling": 0.991}], "agreement": {"margin": 0.05, "all methods": {"on_each_member's_sign": {"agree": 3, "disagree": 0, "too_close_to_tell": 1}, "on_each_pair's_order": {"agree": 3, "disagree": 3}}, "PBEsol against r²SCAN": {"on_each_member's_sign": {"agree": 3, "disagree": 0, "too_close_to_tell": 1}, "on_each_pair's_order": {"agree": 5, "disagree": 1}, "mean_difference": -0.233, "mean_absolute_difference_as_percent_of_the_mean_size": 19.0, "mean_absolute_difference_in_changes_between_members_as_percent_of_their_mean_size": 54.9}, "LAK against r²SCAN": {"on_each_member's_sign": {"agree": 3, "disagree": 0, "too_close_to_tell": 1}, "on_each_pair's_order": {"agree": 5, "disagree": 1}, "mean_difference": -0.527, "mean_absolute_difference_as_percent_of_the_mean_size": 31.1, "mean_absolute_difference_in_changes_between_members_as_percent_of_their_mean_size": 51.8}, "HSE06 against r²SCAN": {"on_each_member's_sign": {"agree": 4, "disagree": 0}, "on_each_pair's_order": {"agree": 4, "disagree": 2}, "mean_difference": 0.829, "mean_absolute_difference_as_percent_of_the_mean_size": 49.2, "mean_absolute_difference_in_changes_between_members_as_percent_of_their_mean_size": 142.6}, "r²SCAN with spin–orbit coupling against r²SCAN": {"on_each_member's_sign": {"agree": 4, "disagree": 0}, "on_each_pair's_order": {"agree": 5, "disagree": 1}, "mean_difference": 0.14, "mean_absolute_difference_as_percent_of_the_mean_size": 26.0, "mean_absolute_difference_in_changes_between_members_as_percent_of_their_mean_size": 73.5}}}, {"quantity": "the mean weak-field Hall coefficient at 295 K, for equal relaxation times, in 1e-10 m³/C", "methods_and_checks": ["Plane-wave PAW DFT, on perfect crystals at zero pressure, some of which may really be disordered, or stable only at another pressure or temperature. The main method is r²SCAN. Every method takes the main one's 0 K lattice. The transport is semiclassical, and the scattering isn't calculated: all states are assumed to have equal times. The mean is a third of the Hall tensor's trace, and is negative for electrons. Our Hall coefficients missed their lab check, which was fixed beforehand for equal paths. In 15 nonmagnetic compounds at room temperature, two of them silicides and none an aluminide, the main method's differed from the measured ones by a median 59%, with one sign wrong, and 5 of 14 elements' signs were wrong too. For equal times the compounds' differed by 57%, with no sign wrong. With the phonons' own scattering they differed by 39%, with no sign wrong, in the 14 that gave a value. Most of the measurements are of films or were read off figures, and three doubtful ones were left out. Other studies of three of our worst misses, which we looked for only afterwards, differ from those used by up to tenfold and lie nearer to ours, so these figures may overstate our errors up to twofold."], "members": [{"member": "Hf5Sn3 (P6_3/mcm)", "note": "In HSE06 the program warned of a possible lower state, with a gap or unpaired spins, though true metals can get that warning too. None was searched for. In r²SCAN its bands' parts of the mean Hall coefficient for equal paths nearly cancel, so unequal scattering could change even its sign.", "r²SCAN": 3.75, "PBEsol": 3.08, "LAK": 3.53, "HSE06": 6.17, "r²SCAN with spin–orbit coupling": 4.83}, {"member": "Hf5Sn4 (P6_3/mcm)", "note": "In HSE06 the program warned of a possible lower state, with a gap or unpaired spins, though true metals can get that warning too. None was searched for. In r²SCAN its bands' parts of the mean Hall coefficient for equal paths nearly cancel, so unequal scattering could change even its sign. In r²SCAN its ρλ differs 2.2-fold between directions, so a polycrystal's Hall coefficient can lie far from this mean.", "r²SCAN": 1.75, "PBEsol": 1.58, "LAK": 1.92, "HSE06": 1.65, "r²SCAN with spin–orbit coupling": 0.778}, {"member": "HfSn (P2_13)", "note": "In HSE06 the program warned of a possible lower state, with a gap or unpaired spins, though true metals can get that warning too. None was searched for. Its lattice has imaginary harmonic phonons at 295 K in r²SCAN, of up to 1.2i meV. Whether the real crystal keeps this structure wasn't calculated.", "r²SCAN": 1.26, "PBEsol": 1.68, "LAK": 0.721, "HSE06": 0.904, "r²SCAN with spin–orbit coupling": 1.45}, {"member": "HfSn2 (P6_222)", "note": "In HSE06 the program warned of a possible lower state, with a gap or unpaired spins, though true metals can get that warning too. None was searched for. The mean Hall coefficient's sign depends on the scattering: r²SCAN's for equal paths is the opposite of that for equal times, and so may be wrong. In r²SCAN its bands' parts of the mean Hall coefficient for equal paths nearly cancel, so unequal scattering could change even its sign.", "r²SCAN": -1.41, "PBEsol": -1.46, "LAK": -1.31, "HSE06": -1.37, "r²SCAN with spin–orbit coupling": -1.53}], "agreement": {"margin": 0.05, "all methods": {"on_each_member's_sign": {"agree": 4, "disagree": 0}, "on_each_pair's_order": {"agree": 5, "disagree": 1}}, "PBEsol against r²SCAN": {"on_each_member's_sign": {"agree": 4, "disagree": 0}, "on_each_pair's_order": {"agree": 5, "disagree": 1}, "mean_difference": -0.117, "mean_absolute_difference_as_percent_of_the_mean_size": 16.0, "mean_absolute_difference_in_changes_between_members_as_percent_of_their_mean_size": 21.2}, "LAK against r²SCAN": {"on_each_member's_sign": {"agree": 4, "disagree": 0}, "on_each_pair's_order": {"agree": 6, "disagree": 0}, "mean_difference": -0.122, "mean_absolute_difference_as_percent_of_the_mean_size": 12.6, "mean_absolute_difference_in_changes_between_members_as_percent_of_their_mean_size": 15.3}, "HSE06 against r²SCAN": {"on_each_member's_sign": {"agree": 4, "disagree": 0}, "on_each_pair's_order": {"agree": 6, "disagree": 0}, "mean_difference": 0.501, "mean_absolute_difference_as_percent_of_the_mean_size": 35.7, "mean_absolute_difference_in_changes_between_members_as_percent_of_their_mean_size": 53.0}, "r²SCAN with spin–orbit coupling against r²SCAN": {"on_each_member's_sign": {"agree": 4, "disagree": 0}, "on_each_pair's_order": {"agree": 5, "disagree": 1}, "mean_difference": 0.0445, "mean_absolute_difference_as_percent_of_the_mean_size": 28.9, "mean_absolute_difference_in_changes_between_members_as_percent_of_their_mean_size": 40.5}}}, {"quantity": "the transverse magnetoresistance at 295 K, in 10 T and for a path of 10 nm, in %", "methods_and_checks": ["Plane-wave PAW DFT, on perfect crystals at zero pressure, some of which may really be disordered, or stable only at another pressure or temperature. The main method is r²SCAN. Every method takes the main one's 0 K lattice. The transport is semiclassical, and the scattering isn't calculated: all states are assumed to have equal paths. It's a mean over three axes at right angles, and has no lab check."], "members": [{"member": "Hf5Sn3 (P6_3/mcm)", "note": "In HSE06 the program warned of a possible lower state, with a gap or unpaired spins, though true metals can get that warning too. None was searched for.", "r²SCAN": 2.5, "PBEsol": 2.6, "LAK": 2.4, "HSE06": 2.1, "r²SCAN with spin–orbit coupling": 2.0}, {"member": "Hf5Sn4 (P6_3/mcm)", "note": "In HSE06 the program warned of a possible lower state, with a gap or unpaired spins, though true metals can get that warning too. None was searched for.", "r²SCAN": 4.7, "PBEsol": 4.9, "LAK": 4.7, "HSE06": 4.6, "r²SCAN with spin–orbit coupling": 4.6}, {"member": "HfSn (P2_13)", "note": "In HSE06 the program warned of a possible lower state, with a gap or unpaired spins, though true metals can get that warning too. None was searched for. Its lattice has imaginary harmonic phonons at 295 K in r²SCAN, of up to 1.2i meV. Whether the real crystal keeps this structure wasn't calculated.", "r²SCAN": 0.88, "PBEsol": 0.82, "LAK": 0.94, "HSE06": 0.91, "r²SCAN with spin–orbit coupling": 1.1}, {"member": "HfSn2 (P6_222)", "note": "In HSE06 the program warned of a possible lower state, with a gap or unpaired spins, though true metals can get that warning too. None was searched for.", "r²SCAN": 1.1, "PBEsol": 1.1, "LAK": 1.1, "HSE06": 1.1, "r²SCAN with spin–orbit coupling": 1.1}], "agreement": {"margin": 0.01, "all methods": {"on_each_member's_sign": {"agree": 4, "disagree": 0}, "on_each_pair's_order": {"agree": 5, "disagree": 0, "too_close_to_tell": 1}}, "PBEsol against r²SCAN": {"on_each_member's_sign": {"agree": 4, "disagree": 0}, "on_each_pair's_order": {"agree": 6, "disagree": 0}, "mean_difference": 0.06, "mean_absolute_difference_as_percent_of_the_mean_size": 3.9, "mean_absolute_difference_in_changes_between_members_as_percent_of_their_mean_size": 6.8}, "LAK against r²SCAN": {"on_each_member's_sign": {"agree": 4, "disagree": 0}, "on_each_pair's_order": {"agree": 6, "disagree": 0}, "mean_difference": -0.01, "mean_absolute_difference_as_percent_of_the_mean_size": 1.7, "mean_absolute_difference_in_changes_between_members_as_percent_of_their_mean_size": 3.7}, "HSE06 against r²SCAN": {"on_each_member's_sign": {"agree": 4, "disagree": 0}, "on_each_pair's_order": {"agree": 6, "disagree": 0}, "mean_difference": -0.118, "mean_absolute_difference_as_percent_of_the_mean_size": 5.8, "mean_absolute_difference_in_changes_between_members_as_percent_of_their_mean_size": 10.8}, "r²SCAN with spin–orbit coupling against r²SCAN": {"on_each_member's_sign": {"agree": 4, "disagree": 0}, "on_each_pair's_order": {"agree": 5, "disagree": 0, "too_close_to_tell": 1}, "mean_difference": -0.095, "mean_absolute_difference_as_percent_of_the_mean_size": 8.9, "mean_absolute_difference_in_changes_between_members_as_percent_of_their_mean_size": 17.6}}}]}